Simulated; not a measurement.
{"formula": "C4H7O3N", "space_group": "Pc", "property": "spin–orbit splittings at the band edges", "method": {"name": "r²SCAN with spin–orbit coupling", "program": "dft", "known_error": "In our tests on 11 semiconductors with no atom heavier than tellurium, r²SCAN's split-off energies were typically 5% under the measured ones (in Carrier and Wei, arXiv:cond-mat/0403409), while its gaps are usually too narrow, and its spin splittings have had only one test against measurement (Sakano et al., arXiv:1205.3005)."}, "notes": ["The bands, and so the gap, were made self-consistent with spin–orbit coupling, with no atom moved.", "Coordinates of k are in the reciprocal axes of the conventional cell.", "The remaining notes are on the crystal's structure and ground state.", "In a crystal of molecules, the gap in r²SCAN+rVV10 was typically 35 to 45% narrower than by G₀W₀ in our tests."], "values": {"r²SCAN_gap_without_the_coupling_eV": 5.38, "r²SCAN_gap_with_the_coupling_eV": 5.38, "valence_top_at": "near k = (0.08, 0, 0.33)", "conduction_bottom_at": "zone-boundary point k = (0, 0.5, 0)", "valence_spin_splitting_meV": 1, "conduction_spin_splitting_meV": 0, "conduction_spin_splitting_coefficient_α_eV_Å": "under 0.05"}, "structure": {"cell": {"a": 5.614, "b": 5.093, "c": 9.386, "beta": 91.35}, "sites": [["C", "2a", 0, 0.0358, 0], ["C", "2a", 0.1787, 0.1785, 0.4769], ["C", "2a", 0.3482, 0.2265, 0.6021], ["C", "2a", 0.5084, 0.4552, 0.5728], ["H", "2a", 0.0796, 0.3585, 0.4518], ["H", "2a", 0.2524, 0.2734, 0.6993], ["H", "2a", 0.2772, 0.1329, 0.3809], ["H", "2a", 0.457, 0.0536, 0.6264], ["H", "2a", 0.7349, 0.236, 0.8978], ["H", "2a", 0.7976, 0.3715, 0.1373], ["H", "2a", 0.9115, 0.0387, 0.7881], ["O", "2a", 0.4654, 0.3831, 0.9793], ["O", "2a", 0.6987, 0.4653, 0.6581], ["O", "2a", 0.9674, 0.132, 0.1212], ["N", "2a", 0.876, 0.1131, 0.886]], "relaxed_in": "r²SCAN+rVV10", "starting_structure": "a measured one from the Crystallography Open Database"}, "ground_state": {"method": "r²SCAN+rVV10", "program": "dft", "energy_above_hull_meV_per_atom": 105, "magnetic_order": "none"}, "notes_on_the_results": {"notes": ["Without the coupling, neither edge is a threefold level that lies clear of the other bands, so no split-off energy is given.", "Spins at the valence edge: the band's two branches lie within 1 meV of each other. The edge lies 0.144 Å⁻¹ from the zone-boundary point k = (0, 0, 0.5), where time reversal makes them meet, and 4.8 meV higher than the band there. That is more than the splitting, so the edge has been moved by something else, and no linear coefficient describes it.", "Spins at the conduction edge: the band's two branches lie within 1 meV of each other. Near the zone-boundary point k = (0, 0.5, 0) they have no splitting that is linear in k, or one with a coefficient under 0.05 eV Å."]}, "run_times": {"this_property": ["r²SCAN single point (30 atoms, 36 k-points): 14 s on 4 vCPUs (AMD EPYC).", "r²SCAN single point (30 atoms, 150 k-points): 11 s on 16 vCPUs (AMD EPYC).", "r²SCAN single point with band energies, 3 runs (30 atoms, 36 k-points): from 7 s (bands at 27 k-points) to 14 s (bands at 91 k-points) on 16 vCPUs (AMD EPYC), summing to 28 s.", "r²SCAN+SOC single point with band energies (30 atoms, 36 k-points, with a search for the band edges over many further k-points): 32 s on 16 vCPUs (AMD EPYC).", "Together these used 20 vCPU-minutes."]}}